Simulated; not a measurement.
{"formula": "Ti2CrIn", "space_group": "P4/mmm", "property": "electric field gradients and quadrupole couplings", "method": {"name": "r²SCAN", "program": "dft", "known_error": "In our tests on 74 crystals, none a known magnet or with a U, 83 quadrupole couplings lay typically 10% from the measured ones, but small ones can be far off, and in four salts with nearly degenerate d orbitals Fe's Mössbauer splittings were mostly 1.6 to 3 times too large."}, "notes": ["The gradients are for atoms at rest. Vzz is the tensor's principal value of largest size. A coupling is the size of eQVzz/h, for the isotope's tabulated quadrupole moment Q (Stone, IAEA, INDC(NDS)-0833, 2021).", "Spin–orbit coupling is left out, which can move the gradients at and beside In. In our tests it moved some heavy elements' by next to nothing, and Bi's in Bi₂Se₃ by over half.", "The gradients are those of the magnetic state, whose order, uneven filling of the orbitals or slight distortion can give a site a gradient or an asymmetry that the structure's symmetry forbids. Where it makes a site's atoms differ, the largest is given. An NQR line leaves out the hyperfine field of that order, which would split it.", "The remaining notes are on the crystal's structure and ground state.", "r²SCAN puts the magnetic metals Cr, Fe and Co too low in energy beside many of their compounds, so one that has been made can seem unstable, most of all where that element is among its competing phases.", "r²SCAN can give a metal moments that are too large, or that the real one lacks, and can choose the wrong order."], "caution": "Some of these results are doubtful; see the notes after them.", "structure": {"cell": {"a": 3.188, "c": 6.493}, "sites": [["Ti", "2g", 0, 0, 0.2097], ["Cr", "1c", 0.5, 0.5, 0], ["In", "1d", 0.5, 0.5, 0.5]], "relaxed_in": "r²SCAN", "starting_structure": "a calculated one from the Alexandria database"}, "values": {"sites": {"Ti": {"Vzz_1e21_V_per_m2": 0.83, "asymmetry": 0.0, "isotope": "49Ti", "quadrupole_coupling_size_MHz": 4.95, "highest_NQR_line_MHz": 1.06}, "Cr": {"Vzz_1e21_V_per_m2": 4.92, "asymmetry": 0.0, "isotope": "53Cr", "quadrupole_coupling_size_MHz": 17.8, "highest_NQR_line_MHz": 8.92}, "In": {"Vzz_1e21_V_per_m2": -4.72, "asymmetry": 0.0, "Vzz_axis": "along c (towards a neighbouring Cr)", "isotope": "115In", "quadrupole_coupling_size_MHz": 88.1, "highest_NQR_line_MHz": 14.7}}}, "ground_state": {"method": "r²SCAN", "program": "dft", "energy_above_hull_meV_per_atom": 35, "magnetic_order": "antiferromagnetic"}, "notes_on_the_results": {"notes": ["By Löwdin's projections, In's p orbital along the axis of Vzz holds 0.97 electrons, and the two across it 0.84 each on average. These counts move charge from anions to cations, so they compare only between sites with like neighbours, and to about 0.03 electron. In our tests an imbalance of under 0.2 electron followed the gradient poorly.", "At Ti and Cr, a coarser mesh of k-points may change the gradient by up to a quarter, or by 0.04 × 10²¹ V/m² where it is small."]}, "run_times": {"this_property": ["r²SCAN single point with electric field gradients, 2 runs (8 atoms, spin-polarised): 21 s (1,452 k-points) and 47 s (3,240 k-points) on 16 vCPUs (AMD EPYC).", "r²SCAN single point (8 atoms, 1,734 k-points, spin-polarised): 29 s on 16 vCPUs (AMD EPYC).", "Together these used 26 vCPU-minutes."]}}